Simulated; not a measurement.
{"formula": "Ta2Ir2SnGe", "space_group": "Pm", "property": "effective masses", "method": {"name": "r²SCAN without spin–orbit coupling or phonons, as the bare bands' conductivity masses, averaged over each edge's carriers at 300 K", "program": "The DFT code and BoltzTraP2 26.3.1", "known_error": "In our tests against HSE06 with spin–orbit coupling, r²SCAN's mean masses were 8% off for the electrons of 12 semiconductors and 13% off for the holes of nine, which were mostly too light."}, "notes": ["A carrier's mass is the harmonic mean over directions.", "The distance to the next band is the least at one k-point, among the states within 0.1 eV of the edge.", "Spin–orbit coupling on its heavy atoms can change the masses markedly.", "Coordinates of k are in the reciprocal axes of the conventional cell.", "The remaining notes are on the crystal's structure and ground state.", "In an intermetallic compound, boride, carbide or silicide of a transition metal, the gap in r²SCAN can be too wide as well as too narrow."], "values": {"electron_mass_mₑ": 0.32, "electron_masses_by_direction_mₑ": {"along [101]": 0.29, "along [10−1]": 0.34, "along b": 0.34}, "electron_density_of_states_mass_mₑ": 0.49, "effective_density_of_conduction_states_at_300_K_per_cm3": 8.7e+18, "conduction_bottom_at": "zone-boundary point k = (0, 0.5, 0)", "distance_to_the_next_conduction_band_eV": 0.01, "hole_mass_mₑ": 0.82, "hole_masses_by_direction_mₑ": {"along b": 0.73, "at 4° from the normal to the bc plane": 0.82, "at 4° from c": 0.94}, "hole_density_of_states_mass_mₑ": 1.4, "effective_density_of_valence_states_at_300_K_per_cm3": 4.3e+19, "valence_top_at": "zone-boundary point k = (0.5, 0.5, −0.5)", "distance_to_the_next_valence_band_eV": 0.01}, "structure": {"cell": {"a": 10.549, "b": 4.305, "c": 10.559, "beta": 109.48}, "sites": [["Ta", "1a", 0, 0, 0], ["Ta", "1a", 0.2444, 0, 0.7519], ["Ta", "1a", 0.4943, 0, 0.4901], ["Ta", "1a", 0.7496, 0, 0.2475], ["Ta", "1b", 0.1217, 0.5, 0.367], ["Ta", "1b", 0.3703, 0.5, 0.1227], ["Ta", "1b", 0.6263, 0.5, 0.8763], ["Ta", "1b", 0.8696, 0.5, 0.6219], ["Ir", "1a", 0.2437, 0, 0.9993], ["Ir", "1a", 0.4975, 0, 0.7479], ["Ir", "1a", 0.7407, 0, 0.4913], ["Ir", "1a", 0.9994, 0, 0.2437], ["Ir", "1b", 0.12, 0.5, 0.6289], ["Ir", "1b", 0.3699, 0.5, 0.3648], ["Ir", "1b", 0.6289, 0.5, 0.128], ["Ir", "1b", 0.8779, 0.5, 0.878], ["Sn", "1a", 0.4977, 0, 0.9995], ["Sn", "1a", 0.7479, 0, 0.7471], ["Sn", "1a", 0.9969, 0, 0.4966], ["Sn", "1b", 0.3704, 0.5, 0.6206], ["Ge", "1a", 0.2468, 0, 0.2459], ["Ge", "1b", 0.1217, 0.5, 0.8748], ["Ge", "1b", 0.6213, 0.5, 0.3702], ["Ge", "1b", 0.8742, 0.5, 0.123]], "relaxed_in": "r²SCAN", "starting_structure": "a calculated one from the Open Quantum Materials Database"}, "ground_state": {"method": "r²SCAN", "program": "dft", "energy_above_hull_meV_per_atom": 17, "magnetic_order": "none"}, "run_times": {"this_property": ["r²SCAN single point with band energies, 6 runs (24 atoms, 24 k-points): from 37 s (bands at 39 k-points) to 4.6 min (bands at 320 k-points) on 16 vCPUs, summing to 18 min.", "BoltzTraP2, band interpolation and Boltzmann transport (24 atoms, 12 bands, 777 irreducible k-points): 21 s on 4 vCPUs (Intel Xeon).", "Together these used 4.9 vCPU-hours."]}}